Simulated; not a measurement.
{"formula": "Au2RuF8", "space_group": "P-1", "property": "orbital make-up of the electronic states", "method": {"name": "r²SCAN+rVV10, with Löwdin's projections of the states", "program": "our DFT code", "known_error": "In our tests on 61 crystals, our DFT code and VASP agreed within 0.05 eV on a centre and 1 point on a share nine times in ten, but another choice of orbitals often changes a share by 10 to 60% of itself, and typically moves a centre by 0.1 eV, or by 0.3 for an early metal's d and 0.7 for a metal's p."}, "notes": ["Our DFT code projects the states on free atoms' orbitals, made orthogonal by Löwdin's method, and our own script averages over energy, so counts and shares are approximate.", "A shell's centre is the mean energy of the middle 80% of its filled states, over all its element's atoms, and its marks are the means around their 10% and 90% points. Its count includes its share of the bonds, so a formally empty shell has one too.", "What a shell has below the lowest energy that is counted, as in the 2s bands of N, O and F, is left out, so its count can be short.", "Energies are from the Fermi level, and states are counted down to −12 eV. A shell may have gaps between its marks, so its centre is a mean and needn't be a level. Weight in a distant band can pull a mark far out, and the centre too.", "Densities of states are of both spins, and are converged to about 5%, except beside narrow peaks and in dips. Those at the Fermi level are averaged over about 0.1 eV, so beside a steep edge they take in its tail.", "The rest of the states lies in shells that aren't named, such as most elements' outer s, or in no orbital, as between the atoms. Most metals' empty p shells aren't projected on, so their neighbours' counts and shares take in part of that weight.", "These states are calculated without spin–orbit coupling, which would split Au 5d.", "The remaining notes are on the crystal's structure and ground state.", "Without a U, r²SCAN+rVV10 can turn an insulating oxide or halide with moments into a metal.", "The magnetic orders were compared without spin–orbit coupling, which is strong on Ru, and can change which is lowest.", "r²SCAN+rVV10 can give a metal moments that are too large, or that the real one lacks, and can choose the wrong order."], "caution": "The crystal's structure or ground state is in some doubt; see the notes after the results.", "values": {"filled_shells": {"Au 5d": {"electrons_per_atom": 9.2, "centre_eV": -3.13, "lower_mark_eV": -6.3, "upper_mark_eV": -1.7}, "Ru 4d": {"electrons_per_atom": 5.3, "centre_eV": -5.23, "lower_mark_eV": -7.9, "upper_mark_eV": -1.4}, "F 2p": {"electrons_per_atom": 5.5, "centre_eV": -4.84, "lower_mark_eV": -7.3, "upper_mark_eV": -2.5}}, "states_at_the_fermi_level_per_eV_per_atom": 0.12, "mean_states_per_eV_per_atom_in_ranges_from_the_fermi_level": {"−1.5 to 0 eV": 0.15, "−0.3 to 0 eV": 0.21, "0 to 0.3 eV": 0.24, "0 to 1.5 eV": 0.24}, "shares_at_the_fermi_level_percent": {"Ru 4d": 37, "F 2p": 30, "Au 5d": 28, "the rest": 5}, "states_at_the_fermi_level_per_eV_per_atom_of_its_element": {"Au 5d": 0.19, "Ru 4d": 0.5, "F 2p": 0.051}}, "structure": {"cell": {"a": 5.43, "b": 6.144, "c": 5.459, "alpha": 98.36, "beta": 67.56, "gamma": 110.95}, "sites": [["Au", "2i", 0.2384, 0.5901, 0.5324], ["Ru", "1a", 0, 0, 0], ["F", "2i", 0.171, 0.9025, 0.6408], ["F", "2i", 0.2913, 0.2862, 0.941], ["F", "2i", 0.2026, 0.8658, 0.1029], ["F", "2i", 0.3446, 0.3051, 0.4172]], "relaxed_in": "r²SCAN+rVV10", "starting_structure": "a calculated one from the Alexandria database"}, "ground_state": {"method": "r²SCAN+rVV10", "program": "our DFT code", "energy_above_hull_meV_per_atom": 47, "magnetic_order": "antiferromagnetic"}, "notes_on_the_results": {"notes": ["Within 1.5 eV of the Fermi level the density of states, per eV and atom and averaged over about 0.1 eV, is highest (0.67) at the lower end of that range. Unaveraged, it is under 0.002, as in a gap or a very light band, from about −1.27 to −0.43 eV.", "The remaining notes are on the crystal's structure and ground state.", "The crystal's relaxation moved far from the starting structure.", "Spin–orbit coupling takes the ground state's density of states at the Fermi level from 0.12 to 0.16 per eV per atom."]}, "run_times": {"this_property": ["Our DFT code, r²SCAN+rVV10 single point with density of states (22 atoms, 180 k-points, 1,056-point k-mesh for the density of states, spin-polarised): 2.2 min on 16 vCPUs (AMD EPYC)."]}}